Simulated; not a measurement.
{"film": "amorphous In–Ga oxide (In:Ga = 1:1)", "defect": "an oxygen vacancy", "method": "Plane-wave PAW DFT in VASP 6.6.1, with the potentials In_d, Ga_d_GW, Zn, O and H, at 450 eV, in a periodic amorphous cell of about 72 metal atoms, made self-consistent at the one k-point (¼, ¼, ¼). Each run begins with a rough one in PBEsol, which in a charged cell gives a BRMIX warning, as it starts from neutral atoms. Every run is a single point at a structure that r²SCAN relaxed in our DFT code, in a cell that a learned potential had quenched. A defect's structure is a minimum from a search about one site. It needn't be the lowest there, nor its charge the stable one. The cell has one defect for about 100 O, and a uniform background cancels any charge. Its O are matched to the perfect film's by the least movement, which also names any vacant site, and a distance from the defect is from the nearest of that site and its H. r²SCAN and LAK are meta-GGAs, and HSE06 is a screened hybrid. A quadrupole coupling, as NMR sees it, is C_Q = eQV_zz/h, where V_zz is the largest principal value in size of the electric field gradient at the nucleus, with the atoms at rest and no spin. η is that tensor's asymmetry, from 0 to 1, and near 1 the sign of C_Q means little. Q is 2.85783 for ²H, −25.58 for ¹⁷O, 772 for ¹¹⁵In, 107 for ⁷¹Ga and 122 for ⁶⁷Zn, in mb (Pyykkö, Mol. Phys. 116, 1328, 2018), the last good to 8%. The cores are frozen, so their polarisation is left out. The atoms described are any H, any hydroxyl's O, the nearest metal to any H on metal and, where electrons are trapped, the nearby metal or pair of metals whose spheres gain most s electrons in r²SCAN. Beside an H, those must also match the metals that hold the electrons in our DFT code. If that leaves no O or no metal, the most changed one is added, which is that within 4 Å whose 1s level the defect moves most, up or down. In, Ga and Zn count as bonded to O within 2.65, 2.35 and 2.5 Å, and to H within 2.45, 2.2 and 2.25, and H to O within 1.3.", "film's_making": "The film is modelled by 8 cubic, periodic and stoichiometric cells of 180 atoms, with no surface and no hydrogen of their own. A learned potential cooled each from a melt, at 10 K/ps from 1,900 to 700 K, at no pressure. r²SCAN relaxed the cells to zero pressure, though a cube keeps a shear stress of about 1 GPa, and aged them: it put a vacancy (neutral, and +2) or a proton at each O, or a hydride beside each metal atom, relaxed, undid that and relaxed again, and kept any form that was over 0.04 eV lower with no O–O or metal–metal bond. A wider search can still find lower ones. A sputtered or ALD film isn't made so, and its structure may differ.", "known_errors": "Against PySCF's r²SCAN with all electrons in 11 small molecules, the gradients at In, Ga and Zn were on average 10 to 12% too small with the usual potentials, and 2 to 4% with semicore ones, which free the next s and p shells. With either they were about 4% too small at O, and 3% too large at H. In four cells of amorphous InGaZnO₄, semicore potentials raised In's by 10%, Ga's by 9% and Zn's by 4%. No value here is corrected for that. In five defects' cells with the usual potentials, a cutoff of 600 eV or four k-points moved an element's in r²SCAN by under 1% on average. No larger cell was tried, and no second code has repeated a film.", "lab_check": "Against seven measured couplings of Zn, Ga and O in crystalline oxides and hydroxides, r²SCAN's median miss was 20%, which misses our bar of 15%, LAK's 20% and HSE06's 18%. r²SCAN's were 20 to 26% too small at three Ga, 43% at the one Zn, and up to 17% too large at three O. With semicore potentials, which we tried afterwards, its median miss was 18%. We found none at In or H, or in a film.", "series": "Quadrupole couplings: oxygen vacancies in amorphous In–Ga oxide (In:Ga = 1:1)", "cell": {"name": "cell 6, site 76", "atoms_with_no_defect": "In36 Ga36 O108", "side_Å": 13.23, "film's_density_g/cm³": 6.02}, "charge": "+2", "metals_about_the_vacant_site_in_the_perfect_film": "InGa2", "atoms_within_4_Å_of_the_defect_or_described_below,_by_their_numbers_in_this_cell,_xyz_in_Å": "the vacant site: 0.00 0.00 0.00; O 96: -0.11 1.98 0.08; Ga 58: 0.54 1.49 -1.55; Ga 40: -0.65 1.37 1.73; O 147: -0.45 0.05 -2.32; In 27: -1.36 -1.58 -1.34; O 83: -0.40 -2.47 0.27; O 175: -0.25 -0.27 2.56; Ga 41: 0.27 -2.00 1.99; O 154: 3.10 0.27 0.04; O 148: -3.08 -0.88 -0.43; O 112: -2.42 1.24 2.07; O 106: 1.99 1.22 -2.54; Ga 53: 3.18 -1.47 0.59; O 131: 2.09 -2.23 1.88; O 126: -2.65 1.88 -1.57; O 164: 0.48 2.50 2.63; O 115: 2.64 -2.47 -0.88; O 76: -0.29 2.96 -2.44; In 22: -1.59 3.47 -0.70; Ga 36: -3.83 0.76 -0.75", "nuclei": [{"nucleus": "¹⁷O of atom 96", "is": "the most changed O within 4 Å", "neighbours_(and_how_many_O_each_metal_has)": "Ga at 1.82 Å (4 O), Ga at 1.84 Å (4 O), In at 2.24 Å (6 O)", "from_the_defect_Å": 1.98, "in_the_perfect_film": "Ga at 1.90 Å (5 O), Ga at 2.00 Å (5 O), In at 2.08 Å (6 O), In at 2.20 Å (6 O)", "moved_from_there_Å": 0.57, "in_the_perfect_film_in_r²SCAN": {"C_Q_MHz": 1.54, "η": 0.9}, "C_Q_MHz": {"r²SCAN": 4.73, "LAK": 4.51, "HSE06": 4.88}, "η": {"r²SCAN": 0.97, "LAK": 0.95, "HSE06": 0.97}}, {"nucleus": "⁷¹Ga of atom 40", "is": "the most changed metal within 4 Å", "neighbours": "O at 1.81, 1.83, 1.84 and 1.89 Å; nearest metal In at 2.97 Å", "from_the_defect_Å": 2.3, "in_the_perfect_film": "O at 1.87, 1.88, 1.88, 2.00 and 2.05 Å; nearest metal Ga at 2.94 Å", "moved_from_there_Å": 0.41, "in_the_perfect_film_in_r²SCAN": {"C_Q_MHz": 17.4, "η": 0.58}, "C_Q_MHz": {"r²SCAN": -21.0, "LAK": -20.9, "HSE06": -21.8}, "η": {"r²SCAN": 0.8, "LAK": 0.8, "HSE06": 0.81}}], "other_atoms_within_4_Å": {"columns": "the atom (and its neighbours), its distance from the defect in Å, C_Q in MHz in the perfect film in r²SCAN, the same here in r²SCAN, LAK and HSE06, and η here in r²SCAN", "rows": ["Ga 58 (4 O, was 5 O) 2.22 -23.2 -29.9 -30.0 -31.3 0.21", "O 147 (In3Ga) 2.36 -1.94 3.41 3.24 -3.56 0.97", "In 27 (4 O, was 5 O) 2.47 181 -145 -143 -153 0.54", "O 83 (InGa2) 2.52 5.94 6.57 6.24 6.73 0.61", "O 175 (In2Ga2) 2.59 2.94 -2.82 -2.56 -2.99 0.51", "Ga 41 (4 O) 2.84 -6.6 8.0 8.0 8.3 0.74", "O 154 (InGa2) 3.11 5.15 4.11 3.73 4.34 0.43", "O 148 (InGa2) 3.24 5.08 4.97 4.54 5.26 0.13", "O 112 (InGa2) 3.42 5.93 5.82 5.39 6.07 0.17", "O 106 (In2Ga) 3.45 4.26 4.59 4.24 4.76 0.51", "Ga 53 (4 O) 3.55 15.2 14.4 14.4 14.9 0.68", "O 131 (InGa2) 3.59 5.08 5.07 4.82 5.24 0.38", "O 126 (In2Ga) 3.61 3.66 3.94 3.68 4.12 0.64", "O 164 (In2Ga) 3.66 4.47 4.79 4.43 5.00 0.60", "O 115 (InGa2) 3.72 4.49 4.45 4.12 4.62 0.44", "O 76 (In3Ga) 3.84 -2.09 2.00 1.89 2.07 0.82", "In 22 (6 O) 3.88 262 183 181 194 0.70", "Ga 36 (4 O) 3.98 11.2 8.3 8.4 8.6 0.77"]}, "run_times": ["r²SCAN ground state, with core levels and field gradients, in VASP, 2 runs (179 to 180 atoms): 664 to 679 s each on 16 vCPUs (AMD EPYC).", "LAK ground state, with core levels and field gradients, in VASP (179 atoms): 993 s on 16 vCPUs (AMD EPYC).", "HSE06 ground state, with core levels and field gradients, in VASP (179 atoms): 3,379 s on 16 vCPUs (AMD EPYC)."]}